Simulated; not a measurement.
{"formula": "Ba2AuSi2", "space_group": "C2/m", "property": "electric field gradients and quadrupole couplings", "method": {"name": "r²SCAN", "program": "dft", "known_error": "These runs use's own PAW data, which differ from the ground state's."}, "notes": ["The gradients are for atoms at rest. Vzz is the tensor's principal value of largest size. A coupling is the size of eQVzz/h, for the isotope's tabulated quadrupole moment Q (Stone, IAEA, INDC(NDS)-0833, 2021). A site's number counts its element's sites in the structure's order.", "Spin–orbit coupling is left out, which can move the gradients at and beside Au. In our tests it moved some heavy elements' by next to nothing, and Bi's in Bi₂Se₃ by over half."], "caution": "Some of these results are doubtful; see the notes after them.", "values": {"sites": {"Ba1": {"Vzz_1e21_V_per_m2": -8.93, "asymmetry": 0.13, "isotope": "137Ba", "quadrupole_coupling_size_MHz": 51.0, "highest_NQR_line_MHz": 25.6}, "Ba2": {"Vzz_1e21_V_per_m2": -9.85, "asymmetry": 0.15, "isotope": "137Ba", "quadrupole_coupling_size_MHz": 56.2, "highest_NQR_line_MHz": 28.2}, "Au": {"Vzz_1e21_V_per_m2": 47.8, "asymmetry": 0.12, "Vzz_axis": "at 89° to its shortest bond (to Si)", "isotope": "197Au", "quadrupole_coupling_size_MHz": 632, "highest_NQR_line_MHz": 317}, "Si1": {"Vzz_1e21_V_per_m2": -0.96, "asymmetry": 0.95}, "Si2": {"Vzz_1e21_V_per_m2": 1.32, "asymmetry": 0.95}}}, "structure": {"cell": {"a": 12.239, "b": 4.572, "c": 12.615, "beta": 125.07}, "sites": [["Ba", "4i", 0.0714, 0, 0.3469], ["Ba", "4i", 0.2087, 0, 0.0952], ["Au", "4i", 0.2287, 0, 0.6807], ["Si", "4i", 0.3864, 0, 0.4144], ["Si", "4i", 0.5158, 0, 0.1034]], "relaxed_in": "r²SCAN", "starting_structure": "a guess, made by putting other elements into a known structure and scaling its cell"}, "ground_state": {"method": "r²SCAN", "program": "dft", "energy_above_hull_meV_per_atom": 68, "magnetic_order": "none"}, "notes_on_the_results": {"notes": ["By Löwdin's projections in the DFT code, Au's d orbitals hold 9.60 electrons, and dxy + dx²−y² − (dxz + dyz)/2 − dz² is −0.04, with z along the axis of Vzz. These counts move charge from anions to cations, so they compare only between sites with like neighbours, and to about 0.03 electron. A positive imbalance makes Vzz more positive, but uneven p orbitals, which aren't counted, often outweigh it.", "The gradient at Au is less sure than the known error says. Those of linear gold(I) were 11 to 38% too small, and those of square-planar gold(III) up to 1.9 mm/s off, most of all where the measured one is near zero.", "At Ba1, Ba2, Si1 and Si2, a coarser mesh of k-points may change the gradient by up to a quarter, or by 0.04 × 10²¹ V/m² where it is small.", "Where the asymmetry is near 1, Vzz's sign and axis say little.", "The remaining notes are on the crystal's structure and ground state.", "The crystal's relaxation moved far from the starting structure."]}, "run_times": {"this_property": ["r²SCAN single point with electric field gradients (10 atoms, 1,512 k-points): 84 s on 16 vCPUs (Intel Xeon).", "r²SCAN single point with electric field gradients on a coarser k-mesh as a check (10 atoms, 675 k-points): 80 s on 4 vCPUs (Intel Xeon).", "r²SCAN single point (10 atoms, 384 k-points): 16 s on 16 vCPUs (AMD EPYC).", "Together these used 32 vCPU-minutes."]}}